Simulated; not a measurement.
{"step": "SiH4* + Br* → SiH3* + HBr*", "face": "tetragonal MoSi₂(110)", "about": "Part of a network of reactions for the thermal atomic layer deposition of MoSi2 on itself. The slab was cut from the crystal at rev-vdW-DF2's lattice (a = 3.215, c = 7.867 Å), and is 6.8 Å thick, with its lowest 50% of atoms held and Mo and Si outermost. In rev-vdW-DF2 its surface energy is 8% above that of the lowest face that was tried, (112), at chemical potentials midway between those of the film's equilibria with its two neighbouring solids. In rev-vdW-DF2's tests of this slab with Cl, CO and an adatom, a finer k-mesh than the energies' moved an energy of adsorption by up to 0.005 eV (0.2%), a wider cell (where the site was the same) by 0.007 eV (0.3%), and more held layers by 0.04 eV (2.1%), where the percentages are of those energies' mean size. The film is taken to be this form of the crystal, though it may grow in another, or be amorphous.", "method": "Plane-wave PAW DFT in our DFT code. rev-vdW-DF2 made the structures and vibrations, from starts that learned potentials proposed, and r²SCAN+rVV10, optB88-vdW and RPBE are single points on those structures. optB88-vdW is close kin to rev-vdW-DF2, so their agreement shows little, and RPBE has no dispersion, so it binds large fragments too weakly. A star marks what is adsorbed. Each fragment is alone in its cell on a clean face, where a film that grows is crowded and rough. Energies are electronic, with no zero-point energy unless they say so. The slab is Mo28Si56, with its lowest 42 atoms held, in a cell of 1.25 nm² by 22.5 Å, with a dipole correction. Its k-mesh is 2×2 shifted for structures and 3×3 for energies, which are extrapolated from a Gaussian smearing of 0.2 eV. Each energy had a search for lower electronic states. rev-vdW-DF2's also tested for a magnet, and the other methods have spin only where it found one. Wavenumbers are with the slab held still, so by the reduced mass the stretch of a bond to one of its atoms is too low, by up to about half where that atom is much the lighter. Reactants and products are each at their lowest found, and apart, from runs that aren't among those timed here. For a metal complex that any cycle doses, a whole silane, H2, O2, O3 and N2O, that is only among the forms in which it lands from the gas. Atoms count as bonded within 1.22 times the sum of their covalent radii plus 0.1 Å, and hollows of different stacking aren't told apart.", "search": "The learned potential PET-MAD began 18 scans and 40 guesses with the bonds half made, and refined the lowest, which it also tried at 24 other places. Another learned potential climbed from 32 copies of the lowest tops. DFT tried 1 of the lowest paths, and a lower one may exist. Moves between sites and conformers are taken to be faster than the step. One calculator jumped between all these structures, which is the likely cause of any warning on its trajectory's energy.", "known_errors": ["Against 15 barriers of small molecules on Ru, Rh, Ir and NiAl, derived from measurements (three are those of functionals that match molecular beams, one of them RPBE), the mean absolute error was 0.41 eV (46% of the mean size) in rev-vdW-DF2, 0.50 (55%) in r²SCAN+rVV10, 0.35 (39%) in optB88-vdW and 0.16 (18%) in RPBE. On average rev-vdW-DF2 put the 7 from the gas 0.56 eV (77%) too low, the 5 splittings on the surface 0.29 eV (31%) too low and the 3 recombinations 0.28 eV (22%) too high. In rev-vdW-DF2, 29 differences between them of over 0.2 eV (0.87 on average) were 58% off, and 86% had the right sign. So rev-vdW-DF2 missed our pass mark (0.2 eV and 25%, with differences under 50% off and 85% right in sign). RPBE met it. Trends between faces are barely tested. No measured case had a halogen, a precursor or a large ligand, or was on Mo or a silicide.", "A random 162 steps were searched again on PET-MAD alone, about three times as hard and from another seed. In rev-vdW-DF2 its top was over 0.1 eV lower (about 14% of a typical barrier) in 24, and that much higher in 11. Only 10 of the lower ones were converged saddles that lead to the products, and those were at most 0.5 eV lower.", "As a test of the program alone, VASP made r²SCAN+rVV10 single points on the same structures for 1099 steps of smaller fragments without spin. Its barriers differed from our DFT code's by a mean 0.004 eV (0.6% of their mean size), and by at most 0.03."], "outcome": "The top is a saddle that was converged on DFT's forces, with a negative curvature along its mode. DFT relaxations from its two sides gave the structures before and after it. Those could stop at 0.05 eV/Å, so either may be a shelf and no true minimum.", "top_above_the_reactants_eV": {"rev-vdW-DF2": 1.23, "r²SCAN+rVV10": 1.33, "optB88-vdW": 1.25, "RPBE": 1.22, "range": "0.11 eV, 9% of their mean size (0.10 eV without RPBE)"}, "reaction_energy_eV": {"rev-vdW-DF2": 1.27, "r²SCAN+rVV10": 1.4, "optB88-vdW": 1.28, "RPBE": 1.2, "range": "0.20 eV, 16% of their mean size (0.13 eV without RPBE)", "signs": "agree"}, "rates": {"about": "By transition-state theory, at kT/h over the highest in free energy of the top and the two sides, with no tunnelling, diffusion or count of equivalent paths. Where two fragments meet, a constant is per site, and is to be multiplied by both coverages. The adsorbate's atoms vibrate harmonically on a rigid slab, with imaginary modes and those under 50 cm⁻¹ raised to that, which understates the entropy of what is loosely bound.", "°C": [200, 300, 400], "forward": {"rev-vdW-DF2_zero_point_change_to_the_top_eV": 0.0, "rev-vdW-DF2_prefactor_over_the_top_at_300_°C_per_s": "5.1e+12", "log10_rate_constant_per_s": {"rev-vdW-DF2": [-0.5, 1.9, 3.5], "r²SCAN+rVV10": [-1.7, 1.0, 2.8], "optB88-vdW": [-0.6, 1.7, 3.4], "RPBE": [-0.3, 2.0, 3.6], "range": [1.4, 1.0, 0.8], "range_without_RPBE": [1.2, 0.9, 0.7]}}, "backward": {"rev-vdW-DF2_zero_point_change_to_the_top_eV": -0.03, "rev-vdW-DF2_prefactor_over_the_top_at_300_°C_per_s": "1.6e+12", "log10_rate_constant_per_s": {"rev-vdW-DF2": [13.0, 12.8, 12.7], "r²SCAN+rVV10": [13.0, 13.0, 12.9], "optB88-vdW": [12.8, 12.7, 12.6], "RPBE": [12.4, 12.3, 12.3], "range": [0.6, 0.7, 0.6], "range_without_RPBE": [0.2, 0.3, 0.3]}}}, "in_rev-vdW-DF2": {"apart": {"SiH4*": "Si to 2 Mo and 2 Si; H to 1 Mo (×2)", "Br*": "Br to 1 Mo", "HBr*": "Br to 1 Mo", "SiH3*": "Si to 1 Mo and 1 Si; H to 1 Mo"}, "along_the_path": {"before": {"eV_against_the_top_on_the_structures_mesh": -1.0, "parting_Si1–H5_Å": 1.64, "forming_H5–Br6_Å": 2.9, "bonded": "Si to 1 Mo and 1 Si; H to 1 Mo; H to 1 Si; Br to 1 Mo"}, "top": {"eV_against_the_top_on_the_structures_mesh": 0.0, "parting_Si1–H5_Å": 2.44, "forming_H5–Br6_Å": 1.48, "bonded": "Si to 1 Mo and 1 Si; H to 1 Mo; Br to 1 Mo"}, "after": {"eV_against_the_top_on_the_structures_mesh": -0.03, "parting_Si1–H5_Å": 2.65, "forming_H5–Br6_Å": 1.48, "bonded": "Si to 1 Mo and 1 Si; H to 1 Mo; Br to 1 Mo"}}, "at_the_top": {"bonds_to_the_slab_Å": {"Si1–Si(s)": [2.34], "Si1–Mo(s)": [2.58], "H2–Mo(s)": [1.83], "Br6–Mo(s)": [2.73]}, "own_bonds_Å": {"Si1–H2": 1.71, "Si1–H3": 1.51, "Si1–H4": 1.5, "H5–Br6": 1.48}, "bader_charge_e": -0.31, "bader_charges_e": {"Si1": 1.52, "H2": -0.51, "H3": -0.65, "H4": -0.65, "H5": 0.14, "Br6": -0.17}, "work_function_eV": {"clean": 4.45, "with_it": 4.34}, "d_band_centre_of_the_bonded_atoms_when_clean_eV": -0.11, "largest_move_of_a_slab_atom_Å": 0.29, "wavenumbers_cm-1": "168i 47 88 112 131 208 294 375 410 458 609 660 882 1051 1494 1985 2046 2102", "structure_Å": "Si1 0.00 0.00 2.12; H2 -1.17 -1.19 1.75; H3 -0.87 0.72 3.11; H4 1.02 -0.79 2.88; H5 0.26 2.30 2.88; Br6 0.10 3.76 2.66; Si(s) 0.86 1.12 0.25; Mo(s) -0.94 -1.02 -0.06; Mo(s) -0.07 3.55 -0.06"}}, "notes": ["In rev-vdW-DF2, r²SCAN+rVV10, optB88-vdW the top lies below the reactants or the products, so the barrier is only the rise to the higher of those."], "run_times": ["a search for a fragment's poses with the learned potential PET-MAD (89 atoms): 346 s on 16 vCPUs (Intel Xeon).", "a search for a step's saddles with the learned potential PET-MAD (90 atoms): 2,027 s on 16 vCPUs (AMD EPYC).", "rev-vdW-DF2 search for a saddle and its ends in our DFT code, with the learned potential PET-MAD choosing the steps (90 atoms): 420 s on 16 vCPUs (AMD EPYC).", "rev-vdW-DF2 relaxation of a slab in our DFT code (84 atoms): 23 s on 16 vCPUs (AMD EPYC).", "rev-vdW-DF2 single point on a slab in our DFT code, with a search for lower electronic states, 3 runs (84 to 90 atoms): 35 to 337 s each on 16 vCPUs (AMD EPYC, Intel Xeon).", "r²SCAN+rVV10 single point on a slab in our DFT code, with a search for lower electronic states, 2 runs (84 to 90 atoms): 90 to 251 s each on 16 vCPUs (AMD EPYC, Intel Xeon).", "optB88-vdW single point on a slab in our DFT code, with a search for lower electronic states, 2 runs (84 to 90 atoms): 37 to 63 s each on 16 vCPUs (AMD EPYC, Intel Xeon).", "RPBE single point on a slab in our DFT code, with a search for lower electronic states, 2 runs (84 to 90 atoms): 68 to 101 s each on 16 vCPUs (Intel Xeon).", "searches for saddles and their ends with a learned potential, and not DFT (90 atoms): 19 s on one shared H100.", "rev-vdW-DF2 force constants of an adsorbate by finite differences in our DFT code (90 atoms): 751 s on 16 vCPUs (Intel Xeon)."]}